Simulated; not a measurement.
{"formula": "CeMgAg", "space_group": "P-62m", "property": "orbital make-up of the electronic states", "method": {"name": "r²SCAN, with Löwdin's projections of the states", "program": "our DFT code", "known_error": "In our tests on 61 crystals, our DFT code and VASP agreed within 0.05 eV on a centre and 1 point on a share nine times in ten, but another choice of orbitals often changes a share by 10 to 60% of itself, and typically moves a centre by 0.1 eV, or by 0.3 for an early metal's d and 0.7 for a metal's p."}, "notes": ["Our DFT code projects the states on free atoms' orbitals, made orthogonal by Löwdin's method, and our own script averages over energy, so counts and shares are approximate.", "A shell's centre is the mean energy of the middle 80% of its filled states, over all its element's atoms, and its marks are the means around their 10% and 90% points. Its count includes its share of the bonds, so a formally empty shell has one too.", "Energies are from the Fermi level, and states are counted down to −12 eV, or −17 for Ce 5d. A shell may have gaps between its marks, so its centre is a mean and needn't be a level. Weight in a distant band can pull a mark far out, and the centre too.", "Densities of states are of both spins, and are converged to about 5%, except beside narrow peaks and in dips. Those at the Fermi level are averaged over about 0.1 eV, so beside a steep edge they take in its tail.", "The rest of the states lies in shells that aren't named, such as most elements' outer s, or in no orbital, as between the atoms. Most metals' empty p shells aren't projected on, so their neighbours' counts and shares take in part of that weight.", "The d shell of Ce is wide enough to take in part of the neighbours' states, so its weight in the filled states and at the Fermi level can be too high.", "These states are calculated without spin–orbit coupling, which would split Ce 4f.", "The remaining notes are on the crystal's structure and ground state.", "r²SCAN leaves the 4f electron of trivalent Ce at the Fermi level, which can make an insulator a metal. A partly filled 4f shell has several states in r²SCAN, and a calculation can end in one that is up to 0.1 eV per atom above the lowest.", "r²SCAN can give a metal moments that are too large, or that the real one lacks, and can choose the wrong order."], "structure": {"cell": {"a": 7.886, "c": 4.277}, "sites": [["Ce", "3f", 0.4171, 0, 0], ["Mg", "3g", 0.7624, 0, 0.5], ["Ag", "1a", 0, 0, 0], ["Ag", "2d", "1/3", "2/3", 0.5]], "relaxed_in": "r²SCAN", "starting_structure": "a calculated one from the Materials Project"}, "values": {"filled_shells": {"Ce 5d": {"electrons_per_atom": 2.4, "centre_eV": -1.55, "lower_mark_eV": -4.6, "upper_mark_eV": -0.2}, "Ce 4f": {"electrons_per_atom": 1.2, "centre_eV": -0.43, "lower_mark_eV": -0.8, "upper_mark_eV": -0.2}, "Ag 4d": {"electrons_per_atom": 9.8, "centre_eV": -5.32, "lower_mark_eV": -5.5, "upper_mark_eV": -5.1}}, "states_at_the_fermi_level_per_eV_per_atom": 0.87, "mean_states_per_eV_per_atom_in_ranges_from_the_fermi_level": {"−1.5 to 0 eV": 0.79, "−0.3 to 0 eV": 0.98, "0 to 0.3 eV": 1.05, "0 to 1.5 eV": 2.19}, "shares_at_the_fermi_level_percent": {"Ce 5d": 50, "Ce 4f": 17, "Ag 4d": 2, "the rest": 31}, "states_at_the_fermi_level_per_eV_per_atom_of_its_element": {"Ce 5d": 1.32, "Ce 4f": 0.44, "Ag 4d": 0.041}}, "ground_state": {"method": "r²SCAN", "program": "our DFT code", "energy_above_hull_meV_per_atom": 0, "magnetic_order": "ferromagnetic"}, "notes_on_the_results": {"notes": ["Within 1.5 eV of the Fermi level the density of states, per eV and atom and averaged over about 0.1 eV, is highest (6.19) at the upper end of that range. Within 1.5 eV of the Fermi level it is lowest (0.31) at −1.40 eV."]}, "run_times": {"this_property": ["Our DFT code, r²SCAN single point with density of states (9 atoms, 200 k-points, 1,500-point k-mesh for the density of states, spin-polarised): 65 s on 16 vCPUs (AMD EPYC)."]}}